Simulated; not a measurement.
{"material": "amorphous Si₇₉Al₂₁ oxynitride with 21% N", "nominal_atomic_percent": {"Al": 7.74, "N": 13.26, "O": 49.9, "Si": 29.1}, "how_its_cells_were_made": "The learned potential PET-MAD-S 1.6 cooled 6 melts of about 100 atoms (starting temperature 3900 to 4400 K) at 86 to 96 K/ps, with its pressure corrected to DFT's, to 45% of their starting temperature, and then to 300 K in a few ps. VASP, in r²SCAN+rVV10 without spin, then relaxed each glass's atoms and volume at 0 K. Springs kept the hot anions from pairing. So fast a quench leaves more disorder than a real glass has, and the composition may really crystallise or unmix.", "cell": "Number 6 of 6. One cell's values scatter about the glass's.", "atoms_in_the_cell": {"Al": 8, "N": 14, "O": 51, "Si": 30}, "structure": {"method": "A learned potential's quench, last relaxed in r²SCAN+rVV10 by our DFT code.", "cubic_cell_side_angstrom": 10.864, "positions_angstrom": {"Al": [[9.46, 0.45, 7.04], [3.58, 10.52, 0.11], [5.97, 6.39, 6.18], [0.91, 1.59, 0.86], [10.11, 7.59, 2.87], [6.95, 4.82, 2.76], [10.37, 8.5, 5.55], [3.41, 10.77, 3.21]], "N": [[1.57, 10.78, 4.08], [5.81, 6.14, 2.02], [0.84, 8.5, 2.48], [9.76, 4.25, 10.73], [7.01, 9.06, 8.74], [7.3, 2.75, 10.13], [5.53, 4.45, 5.96], [7.96, 0.53, 2.97], [9.54, 6.83, 1.28], [9.68, 9.36, 3.87], [4.14, 8.64, 8.35], [3.89, 9.59, 4.58], [5.27, 3.31, 8.25], [4.92, 6.1, 7.71]], "O": [[4.06, 5.09, 3.87], [8.01, 10.74, 5.79], [5.31, 4.71, 10.53], [0.46, 6.21, 10.17], [1.39, 2.16, 5.74], [6.43, 2.05, 5.96], [10.75, 10.74, 5.99], [6.08, 3.49, 3.46], [0.96, 2.52, 10.25], [3.76, 2.73, 4.81], [7.47, 4.28, 1.29], [2.85, 6.29, 9.21], [5.86, 8.31, 6.35], [9.24, 7.93, 9.63], [2.2, 7.97, 0.2], [10.24, 1.59, 3.97], [2.87, 4.23, 6.71], [5.2, 7.16, 4.44], [8.35, 5.2, 3.66], [0.83, 5.22, 1.78], [1.67, 4.21, 4.13], [1.43, 8.35, 8.62], [7.74, 0.13, 10.47], [0.86, 2.62, 2.22], [7.66, 6.34, 5.91], [7.6, 1.06, 7.97], [2.63, 10.5, 9.54], [9.58, 1.85, 9.43], [9.8, 4.7, 5.83], [10.72, 0.25, 1.86], [7.39, 6.29, 10.53], [3.18, 9.7, 1.75], [2.48, 10.18, 6.87], [9.29, 8.29, 6.91], [4.29, 1.26, 2.59], [1.27, 8.39, 5.43], [10.57, 3.91, 8.17], [9.21, 2.24, 1.34], [6.7, 9.31, 4.1], [3.11, 3.63, 1.81], [5.26, 10.14, 10.72], [4.73, 2.29, 0.07], [5.0, 7.19, 10.42], [3.25, 7.17, 2.53], [7.92, 3.83, 7.4], [9.48, 10.3, 8.43], [5.5, 10.66, 7.02], [9.97, 6.94, 4.56], [7.49, 8.68, 0.61], [9.66, 2.09, 6.54], [2.63, 1.1, 0.8]], "Si": [[8.41, 3.39, 0.47], [6.77, 9.7, 10.41], [2.34, 8.25, 1.77], [8.79, 8.84, 8.36], [0.28, 9.97, 3.05], [2.37, 3.39, 5.36], [2.31, 9.6, 5.36], [5.63, 9.18, 7.75], [0.48, 1.05, 5.02], [5.92, 6.06, 0.31], [6.79, 0.65, 6.62], [4.91, 3.82, 4.45], [2.62, 9.46, 8.33], [6.45, 3.36, 6.96], [5.66, 3.25, 9.97], [10.55, 5.59, 0.61], [8.44, 7.44, 0.11], [4.36, 4.55, 7.33], [5.36, 8.77, 4.81], [4.28, 7.02, 8.96], [1.62, 3.97, 2.5], [8.88, 5.78, 5.04], [8.09, 10.21, 4.07], [8.04, 1.37, 9.52], [9.36, 1.24, 2.6], [9.51, 3.62, 6.97], [10.53, 3.19, 9.62], [4.55, 6.4, 3.07], [1.63, 7.2, 9.75], [3.77, 2.2, 1.38]]}}, "density": {"method": "The volume that VASP's r²SCAN+rVV10 gave after the learned potential's quench.", "known_error": "It was 4% from the measured density (root mean square) in 45 oxide glasses and dense films.", "g_per_cm3": 2.68}, "thermal_conductivity": {"method": "Calculated by the harmonic theory of Allen and Feldman, in r²SCAN+rVV10 without spin, by our plane-wave PAW DFT code. That relaxed the cell's atoms again at its volume, to 0.003 eV/Å, and found its force constants by perturbation theory, at 500 eV and Γ. They were interpolated to 4×4×4 wavevectors, with the long-ranged forces of the Born charges. A mode's diffusivity sums its couplings to the others by the heat flux, and we gave that sum's delta function a Gaussian's standard deviation of 1.5 meV, which is four spacings of the lower half of the modes. The modes have Bose–Einstein statistics, and the structure is frozen at every temperature. Anharmonicity, the long free paths of sound waves, any electrons' heat and a film's interfaces are left out.", "known_error": "It usually reads low, and it failed its check on films. For about 55 bulk oxide glasses at room temperature, it gave a median 0.8 of the measured value, and 0.65 to 1.1 for eight in ten. About a quarter of those were measured as diffusivities, which we multiplied by our own heat capacities. For 19 oxide and nitride films the median was 0.8 too, but that range was 0.5 to 1.6, and it predicted the changes between one laboratory's films no better than assuming none. In–Zn and In–Ga–Zn oxides read 0.45 to 0.75, and no oxide of Hf or Zr could be checked. Other temperatures are nearly unchecked, and the cold values can be much lower still, as Si₃N₄'s was at 100 K.", "at_300_k_w_per_m_k": 1.04, "along_x_y_and_z_at_300_k_w_per_m_k": [0.994, 1.02, 1.12], "by_temperature_w_per_m_k": {"100 K": 0.448, "150 K": 0.67, "200 K": 0.832, "250 K": 0.953, "300 K": 1.04, "400 K": 1.17, "500 K": 1.25, "600 K": 1.3}}, "dielectric_response": {"method": "Perturbation theory in r²SCAN+rVV10 by our DFT code, on a shifted 2×2×2 mesh, with the ions' part from the harmonic modes at Γ. One soft mode can dominate that part in a cell.", "known_error": "These weren't themselves checked against measurements. In 356 oxide cells both constants were a median 2% above those of a method in VASP, whose static constant erred by about 25% against measured oxides. That one was 1.6 to 1.8 times too high for five of nine films with much La or Zr, and only 0.4 to 0.6 of the four highest measured constants, those of Nb₂O₅, SrTa₂O₆, LaLuO₃ and a bismuth borate.", "electronic_dielectric_constant": 2.7, "static_dielectric_constant": 6.21, "mean_born_charges_e": {"Al": 2.74, "N": -2.07, "O": -1.75, "Si": 3.21}}, "run_times": ["r²SCAN+rVV10 relaxation, perturbation theory with a field and Allen–Feldman sums in our DFT code (103 atoms): 454 s on 16 vCPUs (AMD EPYC)."]}